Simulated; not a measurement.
{"formula": "C18H14N2O4S", "space_group": "P-1", "property": "relaxed structure and formation energy", "method": {"name": "r²SCAN+rVV10", "program": "dft", "known_error": "On molecular and organic crystals with hydrogen in our tests, none with a Hubbard U, it put 14 formation energies 0.1 eV per atom below their measured enthalpies, and made volumes 5% too small, on average. Its competing phases and elements may have used any of our builds. Put on one zero, their energies agreed within 0.13 meV per atom in nine of ten, but about one magnetic run in fifty ended in another state."}, "notes": ["The hull is built from a list of measured and predicted phases of these elements, in the same method. Most of those were relaxed by a learned potential and then loosely by DFT, which in a few left the potential's cell as it was.", "The formation energy leaves out zero-point energy, which matters with so much hydrogen.", "The cohesive energy is relative to free atoms, and not to free molecules.", "An organic compound can lie far above the hull and still keep, since its bonds change only over high barriers.", "The groups are judged by their atoms' distances, and leave out bonds to metals.", "A label such as C1 counts that element's sites, in the structure's order.", "The formation energy is relative to graphite, H₂ molecules, O₂ molecules, N₂ molecules and orthorhombic S₈.", "Our list of phases has no other structure of this formula, so none was compared.", "In a crystal of molecules, the gap in r²SCAN+rVV10 was typically 35 to 45% narrower than by G₀W₀ in our tests."], "structure": {"cell": {"a": 6.557, "b": 7.599, "c": 16.491, "alpha": 88.02, "beta": 76.99, "gamma": 72.68}, "sites": [["C", "2i", 0.0083, 0.0644, 0.1979], ["C", "2i", 0.0047, 0.9358, 0.3341], ["C", "2i", 0.0866, 0.0239, 0.7353], ["C", "2i", 0.1017, 0.1489, 0.5921], ["C", "2i", 0.1054, 0.8824, 0.8717], ["C", "2i", 0.2001, 0.1069, 0.1998], ["C", "2i", 0.1945, 0.9818, 0.3362], ["C", "2i", 0.2482, 0.5578, 0.0927], ["C", "2i", 0.2724, 0.6159, 0.6397], ["C", "2i", 0.2922, 0.066, 0.2689], ["C", "2i", 0.2964, 0.4099, 0.4147], ["C", "2i", 0.3513, 0.6932, 0.5667], ["C", "2i", 0.3593, 0.495, 0.3419], ["C", "2i", 0.4064, 0.7808, 0.0389], ["C", "2i", 0.3753, 0.5139, 0.1514], ["C", "2i", 0.419, 0.5208, 0.6873], ["C", "2i", 0.4805, 0.385, 0.8452], ["C", "2i", 0.4621, 0.2507, 0.9041], ["H", "2i", 0.1074, 0.7558, 0.9751], ["H", "2i", 0.0983, 0.6329, 0.6599], ["H", "2i", 0.1266, 0.4148, 0.4389], ["H", "2i", 0.1333, 0.4824, 0.089], ["H", "2i", 0.2335, 0.0592, 0.7372], ["H", "2i", 0.2777, 0.1703, 0.1468], ["H", "2i", 0.2623, 0.9527, 0.3911], ["H", "2i", 0.241, 0.7662, 0.5282], ["H", "2i", 0.237, 0.5726, 0.3094], ["H", "2i", 0.3497, 0.2319, 0.5417], ["H", "2i", 0.4128, 0.8841, -0.0078], ["H", "2i", 0.353, 0.168, 0.9037], ["H", "2i", 0.3631, 0.4021, 0.1926], ["H", "2i", 0.4409, 0.0997, 0.2696], ["O", "2i", 0.0063, 0.7993, 0.9328], ["O", "2i", -0.0211, 0.8101, 0.4686], ["O", "2i", 0.2802, 0.9113, 0.8705], ["O", "2i", 0.2878, 0.1755, 0.5977], ["N", "2i", 0.2605, 0.6901, 0.0378], ["N", "2i", 0.437, 0.317, 0.4597], ["S", "2i", 0.3055, 0.4184, 0.776]], "relaxed_in": "r²SCAN+rVV10", "before_relaxation": {"source": "a measured one from the Crystallography Open Database", "space_group": "P-1", "cell": {"a": 6.618, "b": 8.2, "c": 16.013, "alpha": 88.81, "beta": 79.34, "gamma": 79.27}, "sites": [["C", "2i", 0.011, 0.0765, 0.2024], ["C", "2i", 0.0141, 0.9447, 0.3378], ["C", "2i", 0.0811, 0.0122, 0.7305], ["C", "2i", 0.0836, 0.1495, 0.5901], ["C", "2i", 0.1033, 0.873, 0.8679], ["C", "2i", 0.2038, 0.1166, 0.2056], ["C", "2i", 0.2062, 0.9887, 0.34], ["C", "2i", 0.2609, 0.5575, 0.0873], ["C", "2i", 0.2817, 0.6212, 0.6439], ["C", "2i", 0.2987, 0.0754, 0.2735], ["C", "2i", 0.3061, 0.4251, 0.4143], ["C", "2i", 0.3637, 0.6986, 0.5722], ["C", "2i", 0.3801, 0.5069, 0.3438], ["C", "2i", 0.3838, 0.7909, 0.0495], ["C", "2i", 0.3933, 0.5189, 0.1439], ["C", "2i", 0.4099, 0.5177, 0.6868], ["C", "2i", 0.476, 0.3763, 0.8449], ["C", "2i", 0.4795, 0.2377, 0.8952], ["H", "2i", 0.0797, 0.7604, 0.9629], ["H", "2i", 0.1377, 0.6399, 0.6631], ["H", "2i", 0.1624, 0.4417, 0.4339], ["H", "2i", 0.1714, 0.485, 0.0818], ["H", "2i", 0.2088, 0.0426, 0.7323], ["H", "2i", 0.2694, 0.1727, 0.1605], ["H", "2i", 0.2721, 0.9597, 0.3861], ["H", "2i", 0.2728, 0.7673, 0.5429], ["H", "2i", 0.288, 0.5792, 0.3166], ["H", "2i", 0.3297, 0.1927, 0.544], ["H", "2i", 0.3831, 0.8857, 0.0166], ["H", "2i", 0.3896, 0.1644, 0.8916], ["H", "2i", 0.3944, 0.4213, 0.1746], ["H", "2i", 0.4264, 0.1058, 0.2751], ["O", "2i", 0.0052, 0.7899, 0.9277], ["O", "2i", 0.0069, 0.7941, 0.4653], ["O", "2i", 0.2745, 0.9043, 0.8694], ["O", "2i", 0.2778, 0.1591, 0.5902], ["N", "2i", 0.2524, 0.6923, 0.0398], ["N", "2i", 0.4323, 0.321, 0.457], ["S", "2i", 0.2928, 0.4132, 0.7759]]}}, "values": {"formation_energy_eV_per_atom": -0.203, "energy_above_hull_meV_per_atom": 212, "cohesive_energy_eV_per_atom": 5.22, "band_gap_eV": 3.2, "gap_is_direct": false, "least_direct_gap_eV": 3.23, "density_g_per_cm3": 1.54, "volume_Å3_per_atom": 9.79, "magnetic_order": "none", "covalent_groups_of_non_metals_per_formula_unit": {"C8H6O4": 1, "C10H8N2S": 1}, "dimensions_of_bonding": 0, "is_polar": false, "nearest_neighbours_Å": {"H–O": 1.05, "C–H": 1.08, "C–O": 1.22, "C–N": 1.34, "C–C": 1.38, "C–S": 1.75}, "neighbours": {"C1 and C2": "3 C at 1.39 to 1.49 Å", "C3, C6, C7, C9, C10, C13, C15 and C18": "1 H at 1.08 Å and 2 C at 1.38 to 1.40 Å (C–C–C 118 to 120°)", "C4 and C5": "2 O at 1.22 to 1.32 Å (123° apart) and 1 C at 1.49 Å", "C8, C11, C12 and C14": "1 H at 1.08 to 1.09 Å, 1 N at 1.34 Å and 1 C at 1.38 Å (N–C–C 123°)", "C16 and C17": "2 C at 1.39 to 1.40 Å (118° apart) and 1 S at 1.75 Å", "H1 and H10": "1 O at 1.05 Å, facing 1 N at 1.54 to 1.57 Å (O–H···N 179 to 180°)", "H2, H3, H4, H5, H6, H7, H8, H9, H11, H12, H13 and H14": "1 C at 1.08 to 1.09 Å", "O1 and O4": "1 H at 1.05 Å and 1 C at 1.32 Å", "O2 and O3": "1 C at 1.22 to 1.23 Å", "N1 and N2": "2 C at 1.34 Å (118° apart)", "S": "2 C at 1.75 Å (108° apart)"}, "lowest_mixture_of_other_formulas": [{"formula": "C", "share_of_atoms": 0.453}, {"formula": "H2O", "space_group": "R-3", "share_of_atoms": 0.205, "formation_energy_eV_per_atom": -1.067, "structure_is_from": "the Materials Project"}, {"formula": "(NH4)2S", "space_group": "Fm-3m", "share_of_atoms": 0.165, "formation_energy_eV_per_atom": -0.377, "structure_is_from": "OQMD"}, {"formula": "(NH4)2CO3·H2O", "space_group": "Pnma", "share_of_atoms": 0.145, "formation_energy_eV_per_atom": -0.855, "structure_is_from": "OQMD"}, {"formula": "(NH4)2S5", "space_group": "P2_1/c", "share_of_atoms": 0.032, "formation_energy_eV_per_atom": -0.3, "structure_is_from": "the Materials Project"}], "energy_above_that_mixture_meV_per_atom": 212}, "measured": ["The calculation began from the structure of COD 2220342 (Qin et al., Acta Crystallographica E, 2008, doi:10.1107/S1600536808035496)."], "notes_on_the_results": {"notes": ["DFT reaches this structure both by itself and after a learned potential has taken the relaxation's first steps. No distortion of lower symmetry was looked for, except any that an order of spins or orbitals brings, so the crystal may be unstable against one.", "Its volume ends 9% smaller and its cell's b ends 7% shorter than in the measured structure from which it began. The calculation leaves out thermal and zero-point expansion.", "The strongest bonds, judged by their lengths, form separate C₁₀H₈N₂S and C₈H₆O₄ groups, and the shortest contact between those is H–N at 1.54 Å. Between atoms other than H it is O–N at 2.60 Å.", "No moments survive from a start with parallel spins.", "The band gap is indirect, from the zone-boundary point k = (0.5, 0.5, 0) to the zone-boundary point k = (0, 0.5, −0.5). The least direct gap lies at a point near k = (−0.27, 0.34, 0.22). Here k is in the reciprocal axes of the conventional cell."]}, "run_times": {"relaxation_and_ground_state": ["The learned potential PET-MAD, first guess at the structure, which DFT may not use (78 atoms): 54 s on 4 vCPUs (AMD EPYC).", "r²SCAN+rVV10 single point, 2 runs (78 atoms, 12 k-points, spin-polarised): 16 to 28 s each on 16 vCPUs (Intel Xeon).", "r²SCAN+rVV10 relaxation, 5 runs (78 atoms): from 16 s (18 k-points, 2 steps) to 74 s (12 k-points, 16 steps) on 16 vCPUs (Intel Xeon), summing to 3.7 min.", "r²SCAN+rVV10 single point with band energies, 3 runs (78 atoms, 18 k-points): from 26 s (bands at 69 k-points) to 60 s (bands at 81 k-points) on 16 vCPUs, summing to 1.9 min.", "Together these used 1.7 vCPU-hours."]}}